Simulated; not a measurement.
{"formula": "C10H13NaO9", "space_group": "P-1", "property": "band gap", "method": {"name": "HSE06, without phonons or spin–orbit coupling, but for the values that name the coupling", "program": "dft"}, "notes": ["HSE06's band edges were sought on its k-mesh, at points where the ground state's bands lie at or near their edges, and where its own levels pointed to a narrower gap. So a place that symmetry doesn't fix is usually taken from those bands, and is only rough.", "Coordinates of k are in the reciprocal axes of the conventional cell."], "caution": "The crystal's structure or ground state is in some doubt; see the notes after the results.", "values": {"band_gap_eV": 6.69, "gap_type": "indirect, but nearly direct", "valence_top_at": "Γ", "conduction_bottom_at": "near k = (0.08, −0.4, 0.14)", "least_direct_gap_eV": 6.71, "least_direct_gap_at": "Γ", "band_gap_with_spin_orbit_eV": 6.69}, "structure": {"cell": {"a": 5.141, "b": 9.754, "c": 13.147, "alpha": 112.18, "beta": 96.4, "gamma": 103.27}, "sites": [["Na", "2i", 0.1623, 0.3756, 0.4792], ["H", "2i", 0.0852, 0.2315, 0.891], ["H", "2i", 0.1315, 0.8566, 0.4708], ["H", "2i", 0.1261, 0.1885, 0.628], ["H", "2i", 0.0829, 0.3429, 0.1043], ["H", "2i", 0.1111, 0.6515, 0.327], ["H", "2i", 0.1716, 0.6796, 0.1432], ["H", "2i", 0.1744, 0.8286, 0.8], ["H", "2i", 0.2626, 0.9313, 0.0487], ["H", "2i", 0.2999, 0.572, 0.9011], ["H", "2i", 0.2896, 0.2088, 0.0697], ["H", "2i", 0.5219, 0.8453, 0.0856], ["H", "2i", 0.4467, 0.12, 0.399], ["H", "2i", 0.4964, 0.5647, 0.1345], ["C", "2i", 0.1282, 0.7761, 0.1308], ["C", "2i", 0.1621, 0.0595, 0.2526], ["C", "2i", 0.2832, 0.3264, 0.1119], ["C", "2i", 0.3348, 0.6541, 0.7326], ["C", "2i", 0.3035, 0.936, 0.2191], ["C", "2i", 0.3317, 0.8723, 0.0965], ["C", "2i", 0.3528, 0.5245, 0.3136], ["C", "2i", 0.4736, 0.061, 0.6965], ["C", "2i", 0.4779, 0.545, 0.8716], ["C", "2i", 0.468, 0.4178, 0.23], ["O", "2i", -0.0191, 0.0571, 0.1798], ["O", "2i", 0.0098, 0.2298, 0.5892], ["O", "2i", 0.2018, 0.6043, 0.6359], ["O", "2i", 0.1767, 0.5741, 0.2668], ["O", "2i", 0.2376, 0.1616, 0.3541], ["O", "2i", 0.3143, 0.7738, 0.8168], ["O", "2i", 0.3522, 0.1598, 0.7187], ["O", "2i", 0.4147, 0.9457, 0.5961], ["O", "2i", 0.4059, 0.5614, 0.4153]], "relaxed_in": "r²SCAN+rVV10", "starting_structure": "a measured one from the Crystallography Open Database"}, "ground_state": {"method": "r²SCAN+rVV10", "program": "dft", "energy_above_hull_meV_per_atom": 167, "band_gap_eV": 5.35, "magnetic_order": "none"}, "notes_on_the_results": {"notes": ["At their nearest, the two edges' k-points lie 0.26 Å⁻¹ apart.", "Spin–orbit coupling doesn't change the gap in r²SCAN on this structure, and so is taken not to change HSE06's.", "The remaining notes are on the crystal's structure and ground state.", "The crystal's relaxation moved far from the starting structure.", "Its volume ends 7% smaller than in the measured structure from which it began. The calculation leaves out thermal and zero-point expansion."], "on_the_method": {"known_error": "In our tests on 19 crystals other than halides to which it gave over 6 eV, HSE06 missed the measured gap, mostly an edge of absorption, by 0.65 eV on average, and was usually too narrow."}}, "run_times": {"this_property": ["HSE06 single point with band energies (66 atoms, 12 k-points, bands at 7 k-points): 38 s on 32 vCPUs (AMD EPYC).", "r²SCAN single point, 2 runs (66 atoms): 13 s (24 k-points) and 30 s (84 k-points) on 16 vCPUs (AMD EPYC).", "r²SCAN single point with band energies, 2 runs (66 atoms, 24 k-points): 19 s (bands at 37 k-points) and 41 s (bands at 110 k-points) on 16 vCPUs (AMD EPYC).", "r²SCAN+SOC single point with band energies (66 atoms, 24 k-points, with a search for the band edges over many further k-points): 46 s on 16 vCPUs (AMD EPYC).", "Together these used 60 vCPU-minutes.", "Of these, the runs added for a study of the band edges with spin–orbit coupling (methods run: r²SCAN, r²SCAN+SOC) used 40 vCPU-minutes.", "A calculation may also rest on runs that weren't added for it."]}}